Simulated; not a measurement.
{"material": "amorphous Sm₁O₁.₀₉N₀.₂₇ on monolayer MoSe₂", "family": "amorphous insulators on monolayer channels", "design": {"channel": "MoSe2", "host": "Sm", "guest": null, "share": 0.2, "nitrogen": 0.2}, "what": "one periodic stack of amorphous Sm₁O₁.₀₉N₀.₂₇ and monolayer MoSe₂, with two interfaces", "formula": "Mo12Sm48H8N14O55Se24", "method": "A stack is periodic, with one perfect trigonal prismatic sheet of 12 formula units between the two faces of a film of the insulator. The film was melted and quenched alone by the learned potential PET-MAD, with every mass set to 25 u, and four hydrogens on each face, which extra anions balance (two H₂O in an oxide). Restraints kept it within 21 Å, the anions apart, and each hydrogen on an anion near its face. That potential, with D3's dispersion, laid the sheet on the film and set the stack's height. Then r²SCAN+rVV10 relaxed its atoms for up to about eight steps at Γ, and r²SCAN at one other k-point lined up the sheet and the film's middle by the potentials at their atoms. The insulator's edges are medians over 6 cells of the glass alone, which PET-MAD quenched and r²SCAN relaxed. They are from PBE0 with 1/ε∞ of exact exchange, in one snapshot of PET-MAD's zero-point and 300 K vibrations. The sheet is cut from the 2H crystal, as r²SCAN+rVV10 relaxes that. Its edges are the free sheet's in HSE06, each moved as spin–orbit coupling moves r²SCAN's. The code is our DFT code, but for the crystal, the spin–orbit shifts and the glass's ε∞, which are VASP's.", "check_against_measurements": {"summary": "This method failed its check, against 20 barriers for holes by photoemission on MoS₂ and WS₂ of one or more layers. A change of insulator was 1.31 eV off (root mean square), where 0.5 was allowed and predicting no change gives 1.28. The values were 1.0 eV off, and the worst, one each of TiO₂ and ZnO, 2.5 eV. Three changes of channel on silica were 0.95 eV off, against 0.57. Six conduction edges by internal photoemission were from 0.4 eV too low to 1.4 eV too high. These figures are from before hydrogen was tethered to the anions in the melt. The channel's gap, which the barrier for electrons subtracts, is unchecked, as are the density, the permittivity and the bonds.", "properties": {}}, "known_limit": "Where our DFT code holds a lanthanide's 4f shell in the core, it uses pslibrary's PAW files with an added f projector. That projector was set by agreement with VASP, so a repeat in VASP isn't wholly independent.", "caveats": ["The barriers rest on the dipoles of the film's faces, which the potential and the assumed amount of hydrogen set, and the standard errors leave that out. The potential feels no long-range field, and nothing keeps a film unpolarised. So a stack's barriers are for the film's middle, between faces whose own can differ by 2 eV. An insulator that is grown on a sheet may meet it quite differently, and its screening of the sheet's gap isn't included.", "A stack has a gap if r²SCAN gives it over 0.3 eV at its one k-point. The others are averaged in, and the mean is unsound if they are the majority.", "The learned potential treated Sm as Y. DFT has Sm with its 4f shell in the core, so the edges leave out any 4f levels.", "By our own rule, a cell is partly crystallised if its cations' strongest Bragg peak is over half a perfect crystal's. Glassy ones have 0.15 to 0.4 of it, and some lie between.", "The hybrid's gaps of these glasses can miss those of real films by about 2 eV either way. Silica's is 9.9 eV against a measured 8.9 (Afanas'ev and Stesmans, 2000).", "The quick quench leaves defects in some films, such as molecules of water, or silicon with under four anions."], "this_stack": {"electron_barrier_ev": null, "hole_barrier_ev": null, "r2scan_gap_at_one_k_point_ev": 0.296}, "mean_of_all_stacks": {"electron_barrier_ev": null, "hole_barrier_ev": null, "percent_with_a_gap": 31.25}, "partly_crystallised": false, "strongest_bragg_peak_of_the_cations": 0.393, "closest_pair_across_without_hydrogen": {"atoms": "Se–N", "angstrom": 2.71}, "hydrogens_on_no_anion": 0, "quench_ps": 14.7, "structure_from_learned_potential": {"lattice_angstrom": [[11.46, 0.0, 0.0], [-5.73, 9.924, 0.0], [0.0, 0.0, 24.265]], "sites_fractional": [["Mo", 0.1859, 0.6789, 0.0666], ["Se", 0.8529, 0.3436, 0.9975], ["Se", 0.8555, 0.3452, 0.1333], ["Mo", 0.3551, 0.0107, 0.0672], ["Se", 0.0197, 0.6803, 0.9983], ["Se", 0.0187, 0.6754, 0.1354], ["Mo", 0.1856, 0.1786, 0.0672], ["Se", 0.8534, 0.8446, 0.9993], ["Se", 0.851, 0.8433, 0.1359], ["Mo", 0.3522, 0.5119, 0.0661], ["Se", 0.0169, 0.1733, 0.9993], ["Se", 0.0184, 0.1786, 0.1352], ["Mo", 0.5192, 0.844, 0.0668], ["Se", 0.1858, 0.5135, 0.9983], ["Se", 0.1857, 0.5114, 0.1345], ["Mo", 0.5175, 0.3424, 0.0666], ["Se", 0.1873, 0.0105, 0.0014], ["Se", 0.1895, 0.0139, 0.1342], ["Mo", 0.6852, 0.678, 0.0667], ["Se", 0.3524, 0.3435, 0.9985], ["Se", 0.3515, 0.346, 0.1344], ["Mo", 0.8512, 0.0099, 0.0678], ["Se", 0.5201, 0.6781, 0.9979], ["Se", 0.5177, 0.6761, 0.1352], ["Mo", 0.6863, 0.1772, 0.0666], ["Se", 0.3535, 0.8449, 0.9981], ["Se", 0.3521, 0.8435, 0.1348], ["Mo", 0.8547, 0.5114, 0.0658], ["Se", 0.5192, 0.1773, 0.9981], ["Se", 0.52, 0.178, 0.1354], ["Mo", 0.019, 0.8435, 0.0681], ["Se", 0.6857, 0.5108, 0.9985], ["Se", 0.6855, 0.5089, 0.1327], ["Mo", 0.0205, 0.3447, 0.0659], ["Se", 0.6866, 0.0105, 0.9986], ["Se", 0.6852, 0.0116, 0.1354], ["O", 0.6713, 0.0295, 0.3182], ["Sm", 0.2755, 0.9464, 0.7056], ["N", 0.7221, 0.7839, 0.6943], ["O", 0.2792, 0.1526, 0.5606], ["Sm", 0.2641, 0.2215, 0.4785], ["Sm", 0.7602, 0.141, 0.3923], ["Sm", 0.1996, 0.5132, 0.6127], ["Sm", 0.375, 0.4605, 0.8448], ["Sm", 0.3665, 0.0365, 0.4039], ["N", 0.927, 0.832, 0.3604], ["N", 0.1671, 0.0044, 0.4462], ["N", 0.8575, 0.018, 0.4174], ["O", 0.2308, 0.2666, 0.381], ["Sm", 0.5753, 0.9036, 0.7045], ["O", 0.8289, 0.621, 0.4456], ["Sm", 0.1114, 0.4932, 0.3395], ["O", 0.2684, 0.9434, 0.7996], ["O", 0.4946, 0.2793, 0.4829], ["Sm", 0.283, 0.72, 0.463], ["Sm", 0.6584, 0.4062, 0.4251], ["O", 0.5729, 0.5391, 0.3991], ["O", 0.3519, 0.5158, 0.3218], ["N", 0.9325, 0.0058, 0.6053], ["O", 0.5092, 0.2398, 0.7614], ["Sm", 0.9091, 0.5763, 0.5246], ["Sm", 0.0316, 0.7437, 0.4044], ["Sm", 0.0405, 0.8221, 0.8195], ["O", 0.3969, 0.9573, 0.519], ["N", 0.1905, 0.0993, 0.689], ["O", 0.2841, 0.2531, 0.8115], ["N", 0.1667, 0.5083, 0.4302], ["O", 0.8039, 0.3727, 0.4781], ["O", 0.8287, 0.3493, 0.8138], ["Sm", 0.5045, 0.8237, 0.3414], ["Sm", 0.3938, 0.8477, 0.8306], ["N", 0.1339, 0.0125, 0.8746], ["O", 0.1018, 0.7351, 0.4914], ["Sm", 0.7403, 0.7618, 0.4138], ["O", 0.9303, 0.9508, 0.787], ["Sm", 0.6104, 0.1696, 0.5132], ["Sm", 0.3541, 0.295, 0.7261], ["Sm", 0.2365, 0.3095, 0.2897], ["Sm", 0.1439, 0.193, 0.6138], ["O", 0.2139, 0.8373, 0.6207], ["O", 0.3446, 0.6756, 0.5462], ["O", 0.311, 0.4025, 0.6311], ["Sm", 0.5228, 0.5807, 0.6709], ["N", 0.1124, 0.3846, 0.7814], ["N", 0.8905, 0.3252, 0.3438], ["Sm", 0.3519, 0.4893, 0.4127], ["O", 0.1739, 0.3465, 0.8922], ["O", 0.4828, 0.7213, 0.4307], ["O", 0.7971, 0.1462, 0.5257], ["O", 0.739, 0.8036, 0.5072], ["O", 0.654, 0.7548, 0.3215], ["O", 0.9906, 0.0741, 0.283], ["O", 0.6291, 0.9127, 0.608], ["O", 0.4798, 0.0196, 0.6664], ["O", 0.0175, 0.2908, 0.6401], ["N", 0.4569, 0.5292, 0.7588], ["Sm", 0.0653, 0.1484, 0.8325], ["Sm", 0.6178, 0.2538, 0.6778], ["Sm", 0.9495, 0.3497, 0.7196], ["O", 0.0872, 0.659, 0.8564], ["O", 0.8117, 0.66, 0.8132], ["O", 0.4307, 0.3438, 0.26], ["O", 0.086, 0.2265, 0.5132], ["O", 0.0625, 0.8728, 0.2473], ["O", 0.6363, 0.3851, 0.3336], ["O", 0.3897, 0.4463, 0.4987], ["Sm", 0.5224, 0.222, 0.2727], ["O", 0.5329, 0.3859, 0.8655], ["Sm", 0.2856, 0.5904, 0.7472], ["O", 0.0457, 0.8056, 0.7243], ["O", 0.901, 0.179, 0.8641], ["Sm", 0.2179, 0.8334, 0.2926], ["Sm", 0.3763, 0.1362, 0.8434], ["Sm", 0.9799, 0.6357, 0.6684], ["O", 0.7534, 0.6082, 0.2561], ["Sm", 0.8618, 0.2059, 0.2684], ["Sm", 0.0444, 0.0488, 0.3808], ["Sm", 0.8913, 0.0266, 0.5062], ["O", 0.5188, 0.3751, 0.6645], ["O", 0.3408, 0.6364, 0.839], ["Sm", 0.414, 0.8581, 0.5983], ["Sm", 0.1953, 0.9285, 0.541], ["O", 0.5842, 0.1456, 0.4203], ["Sm", 0.7772, 0.7865, 0.5991], ["O", 0.3497, 0.0605, 0.3138], ["O", 0.7329, 0.2904, 0.2448], ["N", 0.0411, 0.6389, 0.3239], ["Sm", 0.8588, 0.8316, 0.2804], ["Sm", 0.001, 0.3603, 0.4891], ["Sm", 0.5147, 0.658, 0.5192], ["Sm", 0.7164, 0.4468, 0.7882], ["O", 0.9064, 0.6948, 0.5943], ["Sm", 0.7126, 0.7703, 0.785], ["Sm", 0.8163, 0.1149, 0.6179], ["Sm", 0.5576, 0.5313, 0.3093], ["Sm", 0.8366, 0.4715, 0.296], ["Sm", 0.4816, 0.3575, 0.5749], ["O", 0.4004, 0.6812, 0.6605], ["O", 0.6197, 0.9072, 0.7958], ["Sm", 0.7169, 0.1243, 0.8242], ["O", 0.5207, 0.0593, 0.8614], ["O", 0.0348, 0.4928, 0.5557], ["O", 0.6215, 0.2747, 0.5869], ["O", 0.5936, 0.5839, 0.583], ["O", 0.3707, 0.7774, 0.2675], ["Sm", 0.9726, 0.9447, 0.7004], ["Sm", 0.0283, 0.4136, 0.8552], ["O", 0.113, 0.5531, 0.6859], ["O", 0.369, 0.8146, 0.7445], ["O", 0.7531, 0.1377, 0.7063], ["N", 0.8138, 0.4457, 0.7057], ["N", 0.3065, 0.8305, 0.3802], ["O", 0.0831, 0.3528, 0.2659], ["H", 0.0797, 0.8907, 0.2085], ["H", 0.7358, 0.5864, 0.2171], ["H", 0.3875, 0.7525, 0.2317], ["H", 0.0293, 0.0736, 0.2475], ["H", 0.1668, 0.3191, 0.9301], ["H", 0.0916, 0.9936, 0.9129], ["H", 0.1043, 0.6807, 0.8951], ["H", 0.581, 0.4134, 0.9]]}, "structure_after_r2scan": {"lattice_angstrom": [[11.46, 0.0, 0.0], [-5.73, 9.924, 0.0], [0.0, 0.0, 24.265]], "sites_fractional": [["Mo", 0.2072, 0.6792, 0.0641], ["Se", 0.8758, 0.3456, 0.9931], ["Se", 0.8777, 0.3432, 0.1302], ["Mo", 0.3746, 0.0111, 0.0622], ["Se", 0.0403, 0.6804, 0.9966], ["Se", 0.0403, 0.6779, 0.1332], ["Mo", 0.2069, 0.1757, 0.0623], ["Se", 0.8741, 0.8438, 0.9947], ["Se", 0.8697, 0.8427, 0.1312], ["Mo", 0.3731, 0.5129, 0.0612], ["Se", 0.0352, 0.1713, 0.9958], ["Se", 0.0405, 0.1774, 0.1312], ["Mo", 0.5408, 0.8442, 0.0622], ["Se", 0.2064, 0.5167, 0.9944], ["Se", 0.2078, 0.5109, 0.1316], ["Mo", 0.5383, 0.3423, 0.062], ["Se", 0.2076, 0.0096, 0.9942], ["Se", 0.2141, 0.0158, 0.1315], ["Mo", 0.7048, 0.6763, 0.0623], ["Se", 0.3736, 0.3435, 0.9934], ["Se", 0.3718, 0.3458, 0.1293], ["Mo", 0.8703, 0.0089, 0.0634], ["Se", 0.5413, 0.6784, 0.9924], ["Se", 0.5385, 0.6765, 0.1312], ["Mo", 0.7083, 0.1784, 0.0621], ["Se", 0.3728, 0.843, 0.9936], ["Se", 0.3754, 0.846, 0.1312], ["Mo", 0.8752, 0.5098, 0.0632], ["Se", 0.5407, 0.1779, 0.9932], ["Se", 0.5402, 0.1771, 0.1306], ["Mo", 0.0428, 0.8476, 0.0645], ["Se", 0.7088, 0.5105, 0.9947], ["Se", 0.7046, 0.5061, 0.1289], ["Mo", 0.0427, 0.3453, 0.0618], ["Se", 0.7067, 0.0109, 0.9935], ["Se", 0.7057, 0.0118, 0.1318], ["O", 0.6778, 0.0532, 0.308], ["Sm", 0.2741, 0.9439, 0.7143], ["N", 0.7186, 0.7861, 0.7007], ["O", 0.2713, 0.1447, 0.5637], ["Sm", 0.2488, 0.2139, 0.48], ["Sm", 0.7736, 0.1745, 0.3869], ["Sm", 0.1883, 0.5157, 0.6178], ["Sm", 0.3976, 0.468, 0.8581], ["Sm", 0.3436, 0.0475, 0.4019], ["N", 0.9029, 0.8233, 0.3524], ["N", 0.1232, 0.9908, 0.4495], ["N", 0.8451, 0.0272, 0.4125], ["O", 0.233, 0.2579, 0.3789], ["Sm", 0.5735, 0.898, 0.7106], ["O", 0.8061, 0.6129, 0.443], ["Sm", 0.1165, 0.5068, 0.3285], ["O", 0.2672, 0.9435, 0.8104], ["O", 0.4786, 0.2541, 0.4771], ["Sm", 0.2704, 0.7248, 0.4626], ["Sm", 0.6412, 0.3998, 0.4181], ["O", 0.5573, 0.536, 0.3927], ["O", 0.3328, 0.5011, 0.3168], ["N", 0.9288, 0.0185, 0.6082], ["O", 0.5037, 0.2296, 0.7676], ["Sm", 0.8743, 0.5731, 0.527], ["Sm", 0.016, 0.7392, 0.401], ["Sm", 0.0345, 0.8211, 0.8289], ["O", 0.3729, 0.9423, 0.5191], ["N", 0.1853, 0.0967, 0.6959], ["O", 0.2973, 0.2637, 0.8231], ["N", 0.1493, 0.5079, 0.4259], ["O", 0.7889, 0.3547, 0.4658], ["O", 0.8404, 0.3557, 0.8201], ["Sm", 0.5053, 0.8585, 0.3457], ["Sm", 0.383, 0.8364, 0.8424], ["N", 0.1345, 0.0179, 0.8888], ["O", 0.0746, 0.7219, 0.4922], ["Sm", 0.7197, 0.7587, 0.4117], ["O", 0.9243, 0.9478, 0.7978], ["Sm", 0.5941, 0.143, 0.5069], ["Sm", 0.3482, 0.2931, 0.7331], ["Sm", 0.2247, 0.2908, 0.2816], ["Sm", 0.1426, 0.1985, 0.6188], ["O", 0.2027, 0.8225, 0.6295], ["O", 0.325, 0.6628, 0.5471], ["O", 0.3011, 0.4102, 0.6495], ["Sm", 0.5259, 0.574, 0.6733], ["N", 0.1101, 0.367, 0.787], ["N", 0.892, 0.3445, 0.3266], ["Sm", 0.3357, 0.4828, 0.4105], ["O", 0.1869, 0.3522, 0.9014], ["O", 0.4754, 0.7267, 0.4312], ["O", 0.7967, 0.1486, 0.5232], ["O", 0.7352, 0.8056, 0.5064], ["O", 0.6285, 0.7618, 0.3192], ["O", 0.9998, 0.0833, 0.2751], ["O", 0.6272, 0.9054, 0.6057], ["O", 0.4768, 0.0137, 0.67], ["O", 0.0109, 0.2982, 0.6436], ["N", 0.4802, 0.5405, 0.7689], ["Sm", 0.0678, 0.158, 0.8354], ["Sm", 0.6138, 0.2474, 0.6806], ["Sm", 0.9417, 0.3481, 0.7267], ["O", 0.1072, 0.6733, 0.8658], ["O", 0.8094, 0.6564, 0.828], ["O", 0.427, 0.3437, 0.2471], ["O", 0.0885, 0.2429, 0.5201], ["O", 0.0543, 0.9042, 0.2406], ["O", 0.6303, 0.3877, 0.3245], ["O", 0.3952, 0.4433, 0.4982], ["Sm", 0.5188, 0.2199, 0.2647], ["O", 0.5507, 0.3808, 0.8753], ["Sm", 0.2884, 0.5815, 0.7514], ["O", 0.0382, 0.8031, 0.7325], ["O", 0.9091, 0.1856, 0.8783], ["Sm", 0.2077, 0.8445, 0.2851], ["Sm", 0.3839, 0.1382, 0.8546], ["Sm", 0.9796, 0.6415, 0.6687], ["O", 0.7389, 0.628, 0.2448], ["Sm", 0.8618, 0.2151, 0.2543], ["Sm", 0.0304, 0.0474, 0.3754], ["Sm", 0.8959, 0.0288, 0.5029], ["O", 0.5054, 0.359, 0.6642], ["O", 0.317, 0.6129, 0.8472], ["Sm", 0.4066, 0.8556, 0.5999], ["Sm", 0.1534, 0.9053, 0.5498], ["O", 0.5634, 0.1132, 0.4108], ["Sm", 0.7699, 0.8013, 0.6023], ["O", 0.3306, 0.0731, 0.31], ["O", 0.7322, 0.3044, 0.2271], ["N", 0.0355, 0.6493, 0.3138], ["Sm", 0.8287, 0.8481, 0.2744], ["Sm", 0.9922, 0.3691, 0.4934], ["Sm", 0.5079, 0.6565, 0.5216], ["Sm", 0.7154, 0.4453, 0.7949], ["O", 0.9309, 0.7351, 0.5915], ["Sm", 0.697, 0.7562, 0.7946], ["Sm", 0.8083, 0.126, 0.6174], ["Sm", 0.5425, 0.5351, 0.3017], ["Sm", 0.8337, 0.491, 0.2811], ["Sm", 0.4843, 0.3447, 0.5716], ["O", 0.405, 0.686, 0.6639], ["O", 0.6095, 0.8976, 0.807], ["Sm", 0.7211, 0.1223, 0.8328], ["O", 0.5261, 0.0559, 0.8749], ["O", 0.003, 0.4946, 0.5644], ["O", 0.6271, 0.2645, 0.5839], ["O", 0.6025, 0.5741, 0.5825], ["O", 0.362, 0.7762, 0.2695], ["Sm", 0.9625, 0.9448, 0.7086], ["Sm", 0.0497, 0.4306, 0.8629], ["O", 0.1109, 0.557, 0.6951], ["O", 0.3628, 0.8073, 0.7535], ["O", 0.7487, 0.1317, 0.7146], ["N", 0.8066, 0.4475, 0.7092], ["N", 0.283, 0.8384, 0.3779], ["O", 0.0891, 0.3611, 0.2521], ["H", 0.0582, 0.8862, 0.2022], ["H", 0.7166, 0.5993, 0.2068], ["H", 0.3822, 0.7343, 0.2395], ["H", 0.0407, 0.0397, 0.2526], ["H", 0.1681, 0.2898, 0.9311], ["H", 0.0579, 0.0018, 0.9155], ["H", 0.0992, 0.6827, 0.905], ["H", 0.6131, 0.4145, 0.9058]]}, "definitions": "The barrier for holes is the channel's valence edge less the insulator's, and that for electrons is the insulator's conduction edge less the channel's. By our own rule, the glass's valence edge passes over one filled level for every 20 anions, which in oxides usually puts it 0.2 to 0.7 eV under the highest, and with nitrogen can put it further. Its conduction edge passes over up to as many empty levels that are spread over fewer than ten atoms.", "notes_on_the_results": {"why_null": "Most of this design's stacks have no gap, so charge can cross their interfaces and pin the line-up. The mean barriers are left null, as are those of each stack with no gap."}, "run_times": ["r²SCAN and HSE06 on the channel in our DFT code, 2 runs (3 to 12 atoms): 10 to 58 s each on 16 vCPUs (AMD EPYC).", "melt, quench and vibrations of the glass with PET-MAD, 6 runs (97 atoms): 1,543 to 2,017 s each on 4 vCPUs (AMD EPYC).", "r²SCAN relaxation of the glass in our DFT code, 6 runs (97 atoms): 235 to 1,047 s each on 16 vCPUs (AMD EPYC, Intel Xeon).", "levels of the glass in our DFT code, once with HSE06 and twice with dielectric-dependent PBE0, 6 runs (97 atoms): 273 to 784 s each on 16 vCPUs (AMD EPYC, Intel Xeon).", "melt and quench of the film with PET-MAD, 16 runs (125 atoms): 688 to 2,457 s each on 4 vCPUs (AMD EPYC, Intel Xeon).", "relaxation of the sheet on the film with PET-MAD and D3, 16 runs (161 atoms): 268 to 718 s each on 4 vCPUs (AMD EPYC).", "r²SCAN+rVV10 relaxation of the stack in our DFT code, 16 runs (161 atoms): 120 to 409 s each on 16 vCPUs (AMD EPYC, Intel Xeon)."]}